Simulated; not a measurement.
{"formula": "La4AgSe2S", "space_group": "P2/m", "property": "optical response and colour of a metal", "method": {"name": "r²SCAN+rVV10", "program": "dft", "known_error": "In our tests on 21 metals, its reflectance near 633 nm missed the measured one by 4 percentage points in the median, but by 19 to 28 in copper, TiN and AuAl₂, and in an earlier test by 38 in VN."}, "notes": ["The spectrum is that of independent particles, without local fields or spin–orbit coupling. The free electrons' damping isn't calculated, but taken as 0.1 eV. The transitions between bands are smeared by 0.1 eV, and their lifetimes, which would smooth peaks and dips, are left out.", "A reflectance is a flat surface's at normal incidence, and the colour is that of its mirror reflection in daylight. They and ε are means over polarisations. The film is free-standing and has that mean ε, and the sunlight is AM1.5G. The sphere is far smaller than the wavelength, and a value for a range is a mean over photon energy. The dip is the lowest clear local minimum from 390 to 750 nm, and its place is only rough.", "r²SCAN+rVV10 misplaces the f levels of La, so the transitions from or to them are unreliable.", "The lowest plasmon is taken as the first energy at which ε₁ rises through zero with an ε₂ under 2, or under 5 if that zero is sharp. The strongest peak of energy loss can lie far higher."], "structure": {"cell": {"a": 7.482, "b": 4.268, "c": 7.463, "beta": 109.72}, "sites": [["Ag", "1a", 0, 0, 0], ["La", "2m", 0.2457, 0, 0.7367], ["La", "2n", 0.2508, 0.5, 0.2578], ["Se", "1e", 0.5, 0.5, 0], ["Se", "1g", 0.5, 0, 0.5], ["S", "1f", 0, 0.5, 0.5]], "relaxed_in": "r²SCAN+rVV10", "starting_structure": "a calculated one from the Alexandria database"}, "values": {"unscreened_plasma_energy_of_free_electrons_eV": 2.63, "least_unscreened_plasma_energy_over_polarisations_eV": 2.39, "polarisation_of_plasmon_and_onset": "in the direction in which the crystal conducts best", "lowest_plasmon_eV": 2.19, "interband_onset_eV": null, "width_of_clear_window_above_plasmon_eV": 0.0, "reflectance_percent": {"450 nm": 24, "550 nm": 18, "633 nm": 52, "650 nm": 56}, "permittivity_at_633_nm": {"ε1": -3.3, "ε2": 4.1}, "dip_in_reflectance": {"wavelength_nm": 530, "reflectance_percent": 16}, "interband_ε2": {"0.5 eV": 42, "0.75 eV": 31, "1 eV": 30, "1.25 eV": 20, "1.5 eV": 12, "2 eV": 3.6, "3 eV": 6.4, "5 eV": 5.5}, "plasmonic_quality_−ε1/ε2_at_633_nm": 0.81, "colour_CIELAB": {"L*": 58, "a*": 31, "b*": 2, "C*": 31}, "sunlight_absorbed_by_an_opaque_piece_percent": 51, "daylight_through_a_10_nm_film_percent": 70, "width_of_hyperbolic_range_eV": 0.0, "absorption_of_a_small_sphere_in_water_um2_per_um3": {"400 to 700 nm": 27, "700 to 1350 nm": 9.4}, "mean_interband_ε2_from_800_to_2500_nm": 26}, "ground_state": {"method": "r²SCAN+rVV10", "program": "dft", "energy_above_hull_meV_per_atom": 67, "magnetic_order": "none"}, "notes_on_the_results": {"notes": ["The free electrons' plasma energy is 2.63 eV (3.0 at 35° from a, 2.5 along b and 2.4 at 16° from c). The plasmon is given for light polarised in the direction in which the crystal conducts best. With the transitions between bands, the lowest plasmon lies at 2.19 eV, where that polarisation's ε₁ rises through zero and ε₂, with the free electrons' part, is 2.8. With such a loss a zero counts only if its width is under a fifth of its energy, and this one's width is 0.42 eV.", "Up to 8 eV, the mean ε₂ of the transitions between bands has local peaks of 6.5 at 3.1 eV and 8.0 at 5.5 eV. For light polarised in the direction in which the crystal conducts best, the ε₂ of the transitions between bands is already over 1 at 0.3 eV, the lowest energy that is looked at, so no onset is given. It is over 1 at the plasmon, so no clear window, in which it would stay under 1, opens there.", "At 633 nm, depending on the polarisation, the reflectance runs from 48 to 57%, a contrast of 8 points by the unrounded values.", "Between 0.5 and 5 eV, a small sphere of it in water absorbs with its most prominent peak at 2.00 eV, where its cross-section for each volume is 54 μm² per μm³ and ε is −3.0 + 3.3i for the polarisation that absorbs most. The sphere's plasmon needs ε₁ near −3.5 and a small ε₂.", "From 6.36 eV to 7.46 eV, ε₁ is negative for one polarisation and positive for another, and that is the widest of several such stretches. But to count as hyperbolic it has to be larger in size than ε₂ in both, and no such range is 0.05 eV wide. Within that stretch it comes nearest at 7.16 eV, where ε is −0.67 + 5.7i at 35° from c and 0.70 + 5.7i at 54° from a."]}, "run_times": {"this_property": ["r²SCAN+rVV10 single point with independent-particle optics (8 atoms, 250 k-points, 161 bands, k·p interpolation between the k-points): 47 s on 16 vCPUs (AMD EPYC)."]}}